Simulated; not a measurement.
{"film": "Ni", "face": "Ni(111)", "precursor": "Ni(CO)4", "co_reactants": ["NH3"], "about": "A calculated cycle of thermal atomic layer deposition (ALD), in growth on one face of the film itself, so it says nothing of nucleation on another material. Its values are calculated, and use a measurement only where they say so. The precursor and the process may never have been tried, and volatility wasn't calculated. * marks an adsorbed species, (g) a gas and (s) a solid. Formulas show which atoms are joined, and no multiple bonds.", "caveat": "In rev-vdW-DF2's tests of this slab with Cl, CO and an adatom, a finer k-mesh than the energies' moved an energy of adsorption by up to 0.01 eV (0.8%), a wider cell (where the site was the same) by 0.007 eV (0.4%), and more held layers by 0.01 eV (0.6%), where the percentages are of those energies' mean size. r²SCAN+rVV10 makes the clean slab a stronger magnet than rev-vdW-DF2 does (0.81 μB an atom against 0.65), and can stand apart on it: counted from CH₄ and H₂, it puts a C atom 0.48 eV higher, against at most 0.13 on the pure metals without spin.", "series": ["Thermal ALD on Ni(111) with NH3, in which the metal's precursor changes", "Thermal ALD on Ni(111) from Ni(CO)4, in which the co-reactant changes", "Thermal ALD from Ni(CO)4 and NH3, in which the film or its face changes"], "conditions": "Ni(CO)4 at 10 Pa for 2 s, then NH3 at 100 Pa for 10 s, each followed by 5 s in vacuum.", "method": {"slab": "The slab was cut from the crystal at rev-vdW-DF2's lattice (a = 3.497 Å), and is 6.1 Å thick, with its lowest 50% of atoms held. It's a magnet in rev-vdW-DF2, with up to 0.7 μB on an atom, and the learned potentials that proposed its structures take no spin.", "dft": "Plane-wave PAW DFT in our DFT code. Each adsorbed fragment and each step was calculated alone on a slab about 11 to 14 Å wide. Learned potentials proposed poses and paths, and rev-vdW-DF2 gave the structures and the adsorbates' harmonic vibrations. r²SCAN+rVV10, optB88-vdW and RPBE are single points on those. optB88-vdW is close kin to rev-vdW-DF2, so their agreement shows little. RPBE has no dispersion, and can leave a molecule unbound on those structures, which acts as a false barrier to its landing, so its kinetics means little for bulky precursors.", "network": "The steps were listed by rule: the loss of each ligand, the scissions of small fragments, chosen transfers of H and of ligands, and the ways to volatile products. A step outside that list may be faster. A metal complex or silane that any of our cycles doses is taken only in the pose in which it lands, even where a step makes it on the face. Some have a form that is lower by 0.2 to about 2 eV, so such a step can be far too slow. No step here joins C* to C2*, which can matter. ", "rates": "Harmonic transition-state theory, on the adsorbates' own modes less a saddle's lowest, with those under 50 cm⁻¹ raised to that, and ideal gases with their full entropy. There's no tunnelling, and equivalent paths count once. Diffusion and a molecule's landing in its adsorbed state are assumed to have no barrier. An atom joins or leaves a solid, with no barrier, as a bare adatom. On a flat face a lone one usually lies well above the solid, so the last ligand may leave more easily at a real step or island. A metal atom can also do so with one of the face's O, as at a kink, and in a further run with one halogen. Either can give etching, which may or may not be real. Where DFT's layers of a compound film's own elements, or of Al or Zn, gather into islands, atoms also pass straight between those and the solids, which can speed etching as well as growth, though a step's values are a lone adatom's. Other atoms first have to leave theirs.", "simulation": "Our own mean-field rate equations, with 15 sites a nm² and nothing fitted to measurements, ran from the clean face for up to 100 cycles. Residues can go on building up for thousands, so even a growth that isn't marked as still changing may later fall, or stop. By-products never return, one with a metal, Si or B but no C or H leaves no faster than its vapour pressure in that functional allows (where it isn't also a reactant, and the calculated solids and 100 Pa of O2 can make it up; RPBE's is often many powers of ten above the others', and can give false etching), and the face keeps its structure. In a cycle, residues stay on top and block the face, and a solid that their chemical potentials favour is only noted. The precursor was also run by itself, on the steps that all its cycles on this face share, and once more with its metal's carbides, nitrides, oxides and phosphides free to grow and one atomic layer of the film within reach. Any carbon of its own can also become graphite, with no barrier, in a third such run, and in no other. In those three its own O, and its N except on a nitride, are crowded as its other fragments are. No other solid has a surface of its own, so the model can miss the growth of an oxide that ends a real window. The cycles ended sooner only where they repeated exactly, or were very slow to integrate. Any others are marked as still changing if their deposit varied by over 5% plus 0.005 atoms a nm² in the last 30, unless they swing. A swing's mean can depend on the time steps. Bare foreign adatoms that are under 1e-20 a site name no solid, unless the face also holds islands of them, or bare carbon chains.", "crowding": "A fragment's binding weakens as in DFT's layers of it, or of one with the same two or more atoms other than H, and steeply beyond the densest, which a small cell can make too sharp for a large ligand. Any other, and NH3, is raised by the layer's spreading pressure times its van der Waals footprint, and if it's volatile by at most its binding. Any attraction in DFT's layers is left out, unless single atoms gather into islands. A gas with a calculated vapour pressure counts as volatile above 1e-4 Pa, a sharp switch that can itself start or stop the growth. Only this cycle's own layers lend their curves, so another cycle on this face may crowd the same fragment differently. A molecule that may lie on top of the layer takes almost no room, so one that evaporates slowly can pile up past a layer. A metal complex's saddle is raised as its reactants are, and any other by the mean of its two sides. There are no hydrogen bonds between unlike species, so NH3 and H2O are hindered too much. In 5678 of our rev-vdW-DF2 calculations of a fragment or a saddle in a layer of another, made after this rule was chosen, the mean rise was 0.52 eV, and 0.80 eV by this rule, whose mean error was 0.50 eV (77% of the rises' mean size). 40% of those layers were of O, CO, Cl or F, and 75% on pure metals. A full layer can jam, since a step's products need their whole size in it, which can give a false lack of growth. Growth can be very sensitive to those sizes: making one residue 7% smaller cut one cycle's a hundredfold, and giving fragments that differ only in H their own sizes, in place of one, moved some onsets by over 200 K, in several functionals alike. The model also assumes that H crowds only H, that bare metal atoms crowd only each other, that a co-reactant's own O, N, halogen, Si, B, Al or Zn species crowd only each other (but for O beside a halide or oxide precursor), and that all the rest crowd each other. In DFT's layers those groups do crowd each other. The assumption stands in for a real layer's defects and for reactions on top of it, so the groups' amounts can add up to more than a real face holds. One further run has a single group."}, "checks_against_measurements": ["This model missed our pass mark against published processes (70% of each outcome right, and temperatures within 50 K, better than guessing their median and 75% in order). So did an earlier version, whose cases guided its changes. It ran at its own doses, on flat faces, and is fitted to no case, but wasn't built blind to any. Growth counted, self-limited or not, at any temperature that the paper tried, unless one foreign solid stayed favoured. The figures are rev-vdW-DF2's. Its new cases are too few for a pass. Of 6 processes that grew the metal, it grew it in 3, but all of those are just old cases with one more dose. In 6 that grew an oxide or a nitride, it grew no metal, but nothing else either. For 7 precursors, its temperatures of decomposition were a mean 219 K from the published ones (42% of the absolute temperature; +162 K with its sign), or 120 K (23%; +40 K) if their carbon can become graphite, against 85 K for guessing their median. Many of the published ones are only upper bounds, and one is disputed. On the old cases, which are no test of the changes, it grew the metal in 19 of the 24 that did (RPBE in 4, and rev-vdW-DF2 in 2 if every adsorbate crowds every other), and wrongly in 3 of the 11 that didn't. It was off by 78 K (16%; +58 K) in 18 lowest reported temperatures of growth, against 47 K for guessing, and by 267 K (50%; +255 K) in 8 of decomposition, or 126 K (24%; +37 K) with graphite, against 86 K. Temperatures outside 50 to 650 °C count as those ends, and without graphite 9 of the 15 precursors didn't decompose below 650 °C. Most of the processes that grew the metal burn the ligands of Ru, Rh or Ir, and none confirms the model's growth from a chloride, or of a silicide or an aluminide.", "The model also missed our pass mark on published processes for Co, Cu, Ni, Pt, W and four nitrides, with no silicide or aluminide among them. They were listed beforehand, but the model was then changed after runs on closely related cycles, and a few weren't calculated. In rev-vdW-DF2 it grew the metal in 13 of 15 that did (7 if every adsorbate crowds every other, and 4 in RPBE), though two of those were only a Cu precursor's own decomposition. The count stayed at 13 until more of nitrogen's steps were added, which made it 14, but that came after these results had been seen, so the gain is no test. It grew the metal in just 2 of 12 more that had been set aside as poorer tests. It grew a conducting nitride in 2 of 10 that did, and only from 450 °C. Of 28 that gave an oxide, another nitride or nothing, it wrongly grew the conductor in 11 (4 with that crowding), and nothing in 14. With O₂ or O₃ as the only co-reactant, all 12 processes of Co, Cu, Ni and W really gave oxides, but it gave the metal in 7. It was off by a mean 122 K (23% of the absolute temperature; +89 K with its sign) in 11 lowest reported temperatures of growth, most of all on the nitrides, against 79 K for guessing their median. In 11 temperatures of decomposition, many only bounds and none on Cu or Ni, it was off by 264 K (51%; +264 K), or 135 K (26%; +84 K) with graphite, against 66 K. Those figures count as 650 °C the 2 that didn't grow below that, and the 7 that didn't decompose (1 with graphite).", "Against the tabulated enthalpies of 26 whole reactions of 12 precursors (halides, carbonyls and RuO₄), for each molecule of precursor, the mean absolute error was 1.57 eV (47% of the mean size) in rev-vdW-DF2, 1.59 (47%) in r²SCAN+rVV10, 1.94 (57%) in optB88-vdW and 1.76 (52%) in RPBE. Every one was too far uphill in every method, so the methods' spread doesn't show this error. VASP repeated three of them in all but RPBE, and was a further 0.05 to 0.36 eV uphill (2% to 13% of the error). In rev-vdW-DF2, 93 differences between them of over 0.3 eV (5.1 on average) were 15% off, and 95% had the right sign. So rev-vdW-DF2 missed our pass mark (0.5 eV and 15%). For 3 that burn two precursors' ligands, the mean absolute error was 5.53 eV (8.9% of the mean size) in rev-vdW-DF2, 4.46 (7.1%) in r²SCAN+rVV10, 5.67 (9.1%) in optB88-vdW and 4.88 (7.8%) in RPBE. So rev-vdW-DF2 missed our pass mark (the same).", "Against 15 barriers of small molecules on Ru, Rh, Ir and NiAl, derived from measurements (three are those of functionals that match molecular beams, one of them RPBE), the mean absolute error was 0.41 eV (46% of the mean size) in rev-vdW-DF2, 0.50 (55%) in r²SCAN+rVV10, 0.35 (39%) in optB88-vdW and 0.16 (18%) in RPBE. On average rev-vdW-DF2 put the 7 from the gas 0.56 eV (77%) too low, the 5 splittings on the surface 0.29 eV (31%) too low and the 3 recombinations 0.28 eV (22%) too high. In rev-vdW-DF2, 29 differences between them of over 0.2 eV (0.87 on average) were 58% off, and 86% had the right sign. So rev-vdW-DF2 missed our pass mark (0.2 eV and 25%, with differences under 50% off and 85% right in sign). RPBE met it. Trends between faces are barely tested. No measured case had a halogen, a precursor or a large ligand, or was on Mo or a silicide.", "Against 9 binding energies of H, O and small molecules on Ru, Rh and Ir, derived from measurements, the mean absolute error was 0.33 eV (29% of the mean size) in rev-vdW-DF2, 0.49 (43%) in r²SCAN+rVV10, 0.33 (29%) in optB88-vdW and 0.29 (25%) in RPBE. In rev-vdW-DF2, all of them were too strong. RPBE's error is mostly that of NH₃ and two alkanes, which it binds too weakly or not at all. In rev-vdW-DF2, 7 differences between them of over 0.2 eV (0.61 on average) were 25% off, and 100% had the right sign. So rev-vdW-DF2 missed our pass mark (0.2 eV and 25%, with differences under 50% off and 85% right in sign). Trends between faces are barely tested. No measured case had a halogen, a precursor or a large ligand, or was on Mo or a compound."], "this_network": {"fragments": 50, "steps": {"with a saddle": 80, "with no saddle on their lowest proposed path": 2}, "layers": 16}, "how_steps_are_given": "Each functional's list is the reaction energy and the barrier (electronic, in eV), and log10 of the rate constant per second at 200, 300 and 400 °C. All are for the bare face, and count from reactants that lie apart, so crowding changes them. A rate is the constant times each reactant's coverage, and a landing's is for one site at its dose's pressure. The bonds and the prefactor are rev-vdW-DF2's, and the prefactor goes with the electronic barrier at 300 °C. The lists of fastest steps rank only scissions, chosen transfers and desorption, and not additions or most other reverse steps, which may be faster.", "cycle": {"simulation": "rev-vdW-DF2's at 75 °C", "outcome": "unlimited growth", "its last cycle's balance for each Ni atom, to two figures, without traces but with side reactions, which an endless supply of gas can make huge": "Ni(CO)4(g) → Ni(s) + 4 CO(g)", "route": "One closed route along that cycle's net flows, for one unit of Ni. Others run beside it, so its net reaction needn't be the balance. On balance this route takes up no NH3.", "net": {"reaction": "Ni(CO)4(g) → Ni(s) + 4 CO(g)", "electronic energy, and free energy at 200, 300 and 400 °C with each gas at 1 bar, in eV": {"rev-vdW-DF2": [2.85, 0.69, 0.28, -0.12], "r²SCAN+rVV10": [2.96, 0.81, 0.4, 0.0], "optB88-vdW": [2.76, 0.6, 0.19, -0.21], "RPBE": [2.65, 0.5, 0.09, -0.31]}, "agreement": "The functionals agree on the sign at 300 °C, where they differ by up to 0.31 eV, or 129% of its mean size.", "by_other_methods": {"about": "Enthalpy at 298 K, partly from measurement. The gases and the solid's free atoms are in each method, in Gaussians, with rev-vdW-DF2's vibrations. The atoms condense by their elements' measured enthalpies of sublimation (CRC Handbook, 2000), and a compound forms from its elements in rev-vdW-DF2. It has no spin–orbit coupling, whose lowering of a heavy atom would put deposition further downhill. No rate or simulation uses it. Against the tabulated enthalpies of 12 reductions of gaseous halides and oxides by H₂, the mean absolute error was 0.46 eV (20% of the mean size) in ωB97M-V, 0.55 (23%) in ωB97M(2) and 0.35 (15%) in CCSD(T). So ωB97M-V missed our pass mark (0.5 eV and 15%). On the 26 reactions by which the slabs' methods were checked, the mean absolute error was 0.72 eV (21% of the mean size) in ωB97M-V, 0.85 (25%) in ωB97M(2) and 0.32 (9.4%) in CCSD(T). On the 3 that burn ligands, the mean absolute error was 1.68 eV (2.7% of the mean size) in ωB97M-V, 1.68 (2.7%) in ωB97M(2) and 0.32 (2.1%) in CCSD(T) (on the 1 that gave a value). No scored case had Rh or Ir. The double hybrid ωB97M(2) can break down on Ni and Co complexes: it gives 4.0 eV for Ni(CO)4 → Ni + 4 CO, over twice CCSD(T)'s 1.9. No scored case had Co.", "enthalpy_at_25_°C_eV": {"CCSD(T)": 1.86, "ωB97M-V": 0.74, "ωB97M(2)": 4.01}}}, "doses": [{"dose": "Ni(CO)4", "sum": "Ni(CO)4(g) → Ni(s) + 4 CO(g)", "steps": [{"step": "Ni(CO)4(g) → Ni(CO)4*", "rev-vdW-DF2": [-2.75, 0.0, 3.8, 3.7, 3.7], "r²SCAN+rVV10": [-3.07, 0.0, 3.8, 3.7, 3.7], "optB88-vdW": [-2.69, 0.0, 3.8, 3.7, 3.7], "RPBE": [-1.13, 0.0, 3.8, 3.7, 3.7]}, {"step": "Ni(CO)4* → Ni(CO)3* + CO*", "note": "Its lowest proposed path had no saddle. Any further barrier is the height of a pose on that path over the lowest one.", "rev-vdW-DF2": [-1.15, 0.0, 13.0, 13.1, 13.1], "r²SCAN+rVV10": [-1.12, 0.0, 13.0, 13.1, 13.1], "optB88-vdW": [-1.01, 0.0, 13.0, 12.9, 12.7], "RPBE": [-0.65, 0.03, 11.1, 11.1, 11.1], "log10_prefactor": 13.1}, {"step": "Ni(CO)3* → Ni(CO)2* + CO*", "note": "Its lowest proposed path had no saddle. Any further barrier is the height of a pose on that path over the lowest one.", "rev-vdW-DF2": [-0.18, 0.0, 13.0, 13.1, 13.1], "r²SCAN+rVV10": [0.09, 0.09, 11.8, 12.0, 12.2], "optB88-vdW": [-0.14, 0.0, 13.0, 13.1, 13.1], "RPBE": [-0.3, 0.0, 13.0, 13.1, 13.1], "log10_prefactor": 13.1}, {"step": "Ni(CO)2* → Ni(CO)* + CO*", "rev-vdW-DF2": [0.11, 0.24, 9.8, 10.3, 10.6], "r²SCAN+rVV10": [0.1, 0.2, 10.2, 10.6, 10.9], "optB88-vdW": [0.04, 0.17, 10.5, 10.8, 11.1], "RPBE": [0.01, 0.18, 10.4, 10.8, 11.0], "bonds_at_the_saddle": "Ni–O 3.23 Å", "log10_prefactor": 12.4}, {"step": "Ni(CO)* → Ni* + CO*", "rev-vdW-DF2": [-0.03, 0.09, 11.7, 11.9, 12.0], "r²SCAN+rVV10": [0.11, 0.16, 11.0, 11.3, 11.5], "optB88-vdW": [-0.06, 0.06, 12.0, 12.1, 12.2], "RPBE": [-0.14, 0.01, 12.6, 12.6, 12.6], "bonds_at_the_saddle": "Ni–C 2.98 Å", "log10_prefactor": 12.7}, {"step": "CO* → CO(g)", "times": "4", "rev-vdW-DF2": [2.01, 2.01, -4.7, -1.1, 1.4], "r²SCAN+rVV10": [2.03, 2.03, -4.9, -1.3, 1.2], "optB88-vdW": [1.93, 1.93, -3.9, -0.4, 2.0], "RPBE": [1.48, 1.48, 1.0, 3.6, 5.4], "log10_prefactor": 16.5}, {"step": "Ni* → Ni(s)", "reaction_energy_eV": {"rev-vdW-DF2": -1.17, "r²SCAN+rVV10": -1.26, "optB88-vdW": -1.11, "RPBE": -1.05}}]}]}, "competing_reactions": {"fastest_steps_of_each_reactant_and_ligand": {"Ni(CO)4*": [{"step": "Ni(CO)4* → Ni(CO)3* + CO*", "values": "as above"}, {"step": "Ni(CO)4* → Ni(CO)4(g)", "rev-vdW-DF2": [2.75, 2.75, -11.8, -6.8, -3.3], "r²SCAN+rVV10": [3.07, 3.07, -15.1, -9.6, -5.7], "optB88-vdW": [2.69, 2.69, -11.1, -6.2, -2.8], "RPBE": [1.13, 1.13, 5.5, 7.5, 8.9], "log10_prefactor": 17.4}], "NH3*": [{"step": "NH3* → NH3(g)", "rev-vdW-DF2": [0.98, 0.98, 5.8, 7.3, 8.4], "r²SCAN+rVV10": [1.05, 1.05, 5.0, 6.7, 7.9], "optB88-vdW": [0.99, 0.99, 5.7, 7.3, 8.4], "RPBE": [0.47, 0.47, 11.1, 11.8, 12.2], "log10_prefactor": 15.9}, {"step": "NH3* + N* → NH2* + NH*", "rev-vdW-DF2": [-0.27, 0.93, 3.7, 5.1, 6.2], "r²SCAN+rVV10": [-0.42, 0.9, 4.0, 5.3, 6.3], "optB88-vdW": [-0.25, 0.94, 3.6, 5.1, 6.1], "RPBE": [-0.13, 0.98, 3.1, 4.7, 5.7], "bonds_at_the_saddle": "N–H 1.16 Å, N–H 1.55 Å", "log10_prefactor": 13.3}, {"step": "NH3* + O* → NH2* + OH*", "rev-vdW-DF2": [0.24, 1.02, 3.0, 4.7, 5.9], "r²SCAN+rVV10": [-0.02, 0.79, 5.3, 6.7, 7.6], "optB88-vdW": [0.25, 1.0, 3.1, 4.8, 6.1], "RPBE": [0.4, 1.07, 2.4, 4.3, 5.6], "bonds_at_the_saddle": "N–H 2.39 Å, H–O 0.98 Å", "log10_prefactor": 13.6}, {"step": "NH3* → NH2* + H*", "rev-vdW-DF2": [0.02, 1.26, 0.5, 2.5, 4.0], "r²SCAN+rVV10": [-0.06, 1.28, 0.3, 2.4, 3.9], "optB88-vdW": [0.07, 1.32, -0.2, 2.0, 3.5], "RPBE": [0.22, 1.45, -1.5, 0.9, 2.6], "bonds_at_the_saddle": "N–H 1.50 Å", "log10_prefactor": 13.6}], "CO*": [{"step": "CO* → CO(g)", "values": "as above"}, {"step": "CO* → C* + O*", "rev-vdW-DF2": [1.17, 2.83, -17.4, -12.2, -8.6], "r²SCAN+rVV10": [1.05, 2.79, -17.0, -11.9, -8.3], "optB88-vdW": [1.19, 2.84, -17.6, -12.3, -8.7], "RPBE": [1.51, 3.11, -20.4, -14.7, -10.7], "bonds_at_the_saddle": "C–O 1.83 Å", "log10_prefactor": 12.7}]}, "the_precursor_alone": {"about": "One dose and purge of the precursor on the clean face at 400 °C, in rev-vdW-DF2's simulation.", "gases_given_off_less_taken_up_per_nm2": {"CO(g)": 620000, "Ni(CO)4(g)": -160000}, "left_on_each_nm2": {}, "one_of_its_routes": "Ni(CO)4(g) → Ni(s) + 4 CO(g)", "steps": [{"step": "Ni(CO)4(g) → Ni(CO)4*", "values": "as above"}, {"step": "Ni(CO)4* → Ni(CO)3* + CO*", "values": "as above"}, {"step": "Ni(CO)3* → Ni(CO)2* + CO*", "values": "as above"}, {"step": "Ni(CO)2* → Ni(CO)* + CO*", "values": "as above"}, {"step": "Ni(CO)* → Ni* + CO*", "values": "as above"}, {"step": "CO* → CO(g)", "times": "4", "values": "as above"}, {"step": "Ni* → Ni(s)", "values": "as above"}]}, "by_thermodynamics": {"about": "Each reactant's most favourable overall reaction by itself or with the film, whatever its rate, among the calculated solids and this network's gases, by rev-vdW-DF2's free energy at 300 °C.", "Ni(CO)4": {"reaction": "Ni(CO)4(g) → Ni(s) + 2 C(s) + 2 CO2(g)", "electronic energy, and free energy at 200, 300 and 400 °C with each gas at 1 bar, in eV": {"rev-vdW-DF2": [-2.22, -2.36, -2.4, -2.44], "r²SCAN+rVV10": [-2.35, -2.49, -2.53, -2.57], "optB88-vdW": [-2.1, -2.24, -2.28, -2.31], "RPBE": [-1.62, -1.76, -1.8, -1.84]}, "agreement": "The functionals agree on the sign at 300 °C, where they differ by up to 0.73 eV, or 32% of its mean size."}, "NH3": {"reaction": "NH3(g) → 3/2 H2(g) + 1/2 N2(g)", "electronic energy, and free energy at 200, 300 and 400 °C with each gas at 1 bar, in eV": {"rev-vdW-DF2": [0.84, -0.01, -0.12, -0.24], "r²SCAN+rVV10": [0.99, 0.14, 0.03, -0.09], "optB88-vdW": [0.77, -0.08, -0.19, -0.31], "RPBE": [0.8, -0.05, -0.16, -0.28]}, "agreement": "The functionals disagree on the sign at 300 °C, where they differ by up to 0.22 eV, or 176% of its mean size."}}, "decomposition_in_the_gas": {"method": "Single points in Gaussian bases in our DFT code, on PBE0-D3(BJ) structures, for the single steps that a search with the learned potential OrbMol-v2 found likeliest. Saddles have transition-state theory's rates, and bonds that break without one a ceiling, from rejoining at every collision. The rates are for 10 Pa of the vapour in 100 Pa of N2, and are forward ones alone, so less is lost where the products rejoin. Surfaces, chains and routes of several steps aren't counted, and can be far faster. Against 5 measured rates of silanes' and aluminium alkyls' eliminations at high pressure, the rates were off by a mean factor of 18.1 in ωB97M-V, 19.8 in PBE0-D3(BJ) and 86.0 in r²SCAN-D4. As free-energy barriers, in ωB97M-V, 8 differences between them of over 0.2 eV (0.68 on average) were 29% off, and 100% had the right sign. So ωB97M-V missed our pass mark (tenfold, with differences under 50% off and 85% right in sign). No transition metal's rate was checked, nor the slowing at low pressure. These rates aren't in the simulation.", "Ni(CO)4": {"fastest_at_400_°C": "Ni(CO)4 → Ni(CO)3 + CO", "doubts": ["Some of these results are doubtful; see the notes after them."], "log10 of a ceiling on the calculated channels' forward rate per second at 200, 300 and 400 °C": {"ωB97M-V": [4.4, 5.4, 6.0], "PBE0-D3(BJ)": [3.4, 4.7, 5.5], "r²SCAN-D4": [1.8, 3.6, 4.7], "ωB97M(2)": [0.3, 2.5, 3.9], "CCSD(T)": [2.6, 4.2, 5.1]}, "notes_on_the_results": {"doubts": ["ωB97M-V's energy of Ni(CO)4 → Ni(CO)3 + CO is 29 kJ/mol below CCSD(T)'s 131 (both electronic), so the main value is unsure."]}}, "NH3": {"fastest_at_400_°C": "NH3 → NH2 + H", "log10 of a ceiling on the calculated channels' forward rate per second at 200, 300 and 400 °C": {"ωB97M-V": [-38.2, -29.6, -23.6], "PBE0-D3(BJ)": [-36.8, -28.6, -22.7], "r²SCAN-D4": [-36.3, -28.1, -22.3], "ωB97M(2)": [-38.4, -29.8, -23.8], "CCSD(T)": [-37.9, -29.4, -23.5]}}}}, "simulated_growth": {"about": "Simulated every 25 °C. Growth is the metal's atoms a nm² in the last cycle, and counts from 0.15. It's unlimited, as in chemical vapour deposition, if it's over 30 or if a dose of the precursor by itself still deposits over a quarter as much after 200 to 1,900 s of it, on the shared steps, which lack any traps or routes that this cycle's add. That deposit may then still be changing, by tenfold or more. What one reactant deposits otherwise is named at about that share, and etching is a net loss of the metal. Such rates assume an endless supply of gas. Self-limited growth needn't be saturated, since the cycle may clear the residues that stop a reactant by itself. A window is where growth is self-limited, the metal's share of the deposit is within 9 at.% of the film's, the precursor doesn't go on depositing with its residues, and no foreign solid is named. One is named only if it's favoured at the end of every dose (in unlimited growth, of the precursor's), among the elements and the incomplete set of compounds, nearly all binary, that were calculated. The face also has to hold over one atom a nm² of each of its foreign elements, even if only in whole ligands, so a solid may be favoured within a window too. Of several, the one that gains most for each of its atoms is named, though another may be more stable. All four functionals put every checked deposition from a halide, a carbonyl or RuO4 too far uphill, by about half of its enthalpy's mean size, so a lack of growth, or etching, may be false even where they agree.", "doubt": "With no Hubbard U, rev-vdW-DF2 forms NiO from its elements with a static energy of -1.50 eV, 40% less in size than r²SCAN+rVV10's -2.51, so it may miss an oxide. The precursor's carbon has no sink in the model's main runs, so any that stays shuts the face, and limits the growth by assumption. A lack of deposition by the precursor alone, or a window's upper end, is therefore no sign that it's stable. In the other limit, if its carbon can also become graphite with no barrier, which may be too easy, the precursor alone first goes on depositing at 75 °C in rev-vdW-DF2. Only bare C atoms and chains become graphite, so any other fragments can jam the face, and delay that by over 100 K. Near or below the simulated amounts of N*, DFT's layers rebuild the face or react, so their saturation is unsure, and a real face may go on reacting.", "rev-vdW-DF2": {"outcomes": {"50 °C": "no growth of Ni", "75 °C": "unlimited growth", "100 to 275 °C": "unlimited growth, with solid Ni3N (which is unstable to its elements at 300 °C, and so stands for an impure film) favoured", "300 to 500 °C": "unlimited growth", "525 to 650 °C": "unlimited growth, with solid C favoured"}, "°C": [100, 150, 200, 250, 300, 350, 400], "Ni in a cycle": [3.4, 130, 2200, 22000, 120000, 160000, 160000], "Ni from the precursor alone, with no sink for its carbon": [3.4, 130, 2200, 22000, 120000, 160000, 160000], "Ni from the precursor alone, if its residues can form solids, and its carbon graphite, with no barrier": [3.4, 130, 2200, 22000, 120000, 160000, 160000], "C left in broken ligands by its first dose": [0, 0, 0, 0, 0, 0, 0], "at_50_°C_where_the_cycles_give_no_growth": {"left_on_each_nm2": {"CO*": 9.5}, "most_limiting_step": "CO* → CO(g), in the dose and purge of Ni(CO)4. Its barrier on the bare face is 2.01 eV. Made ten times faster both ways, it raises the growth a few cycles later from 0.029 to 0.2, the most of 3 tried that pile up no residue. Over the last 20 of 200 more cycles the mean growth is 0.2 with that haste, and 0.029 without."}}, "r²SCAN+rVV10": {"outcomes": {"50 °C": "no growth of Ni, with solid Ni3N (which is unstable to its elements at 300 °C, and so stands for an impure film) favoured", "75 °C": "unlimited growth, with solid Ni3N (which is unstable to its elements at 300 °C, and so stands for an impure film) favoured", "100 to 125 °C": "unlimited growth, with solid C favoured", "150 to 225 °C": "unlimited growth, with solid Ni3N (which is unstable to its elements at 300 °C, and so stands for an impure film) favoured", "250 to 550 °C": "unlimited growth", "575 to 650 °C": "unlimited growth, with solid C favoured"}, "°C": [100, 150, 200, 250, 300, 350, 400], "Ni in a cycle": [1.3, 44, 870, 9500, 64000, 160000, 160000], "Ni from the precursor alone, with no sink for its carbon": [1.3, 44, 870, 9500, 64000, 160000, 160000], "Ni from the precursor alone, if its residues can form solids, and its carbon graphite, with no barrier": [1.3, 44, 870, 9500, 64000, 160000, 160000], "C left in broken ligands by its first dose": [0, 0, 0, 0, 0, 0, 0], "at_50_°C_where_the_cycles_give_no_growth": {"left_on_each_nm2": {"CO*": 9.5, "NH*": 9.4, "H*": 2.9}, "most_limiting_step": "CO* → CO(g), in the dose and purge of Ni(CO)4. Its barrier on the bare face is 2.03 eV. Made ten times faster both ways, it raises the growth a few cycles later from 0.027 to 0.18, the most of 4 tried that pile up no residue. Over the last 20 of 200 more cycles the mean growth is 0.18 with that haste, and 0.027 without."}}, "optB88-vdW": {"outcomes": {"50 °C": "no growth of Ni", "75 to 100 °C": "unlimited growth", "125 to 300 °C": "unlimited growth, with solid Ni3N (which is unstable to its elements at 300 °C, and so stands for an impure film) favoured", "325 to 525 °C": "unlimited growth", "550 to 625 °C": "unlimited growth, with solid C favoured", "650 °C": "unlimited growth"}, "°C": [100, 150, 200, 250, 300, 350, 400], "Ni in a cycle": [10, 350, 5400, 47000, 160000, 160000, 160000], "Ni from the precursor alone, with no sink for its carbon": [10, 350, 5400, 47000, 160000, 160000, 160000], "Ni from the precursor alone, if its residues can form solids, and its carbon graphite, with no barrier": [10, 350, 5400, 47000, 160000, 160000, 160000], "C left in broken ligands by its first dose": [0, 0, 0, 0, 0, 0, 0], "at_50_°C_where_the_cycles_give_no_growth": {"left_on_each_nm2": {"CO*": 9.5}, "most_limiting_step": "CO* → CO(g), in the dose and purge of Ni(CO)4. Its barrier on the bare face is 1.93 eV. Made ten times faster both ways, it raises the growth a few cycles later from 0.11 to 0.73, the most of 4 tried that pile up no residue. Over the last 20 of 200 more cycles the mean growth is 0.73 with that haste, and 0.11 without."}}, "RPBE": {"outcomes": {"50 to 650 °C": "unlimited growth"}, "°C": [100, 150, 200, 250, 300, 350, 400], "Ni in a cycle": [740, 12000, 80000, 170000, 170000, 160000, 160000], "Ni from the precursor alone, with no sink for its carbon": [740, 12000, 80000, 170000, 170000, 160000, 160000], "Ni from the precursor alone, if its residues can form solids, and its carbon graphite, with no barrier": [740, 12000, 80000, 170000, 170000, 160000, 160000], "C left in broken ligands by its first dose": [0, 0, 0, 0, 0, 0, 0]}, "rev-vdW-DF2, if every adsorbate crowds every other": {"50 °C": "no growth of Ni", "75 to 125 °C": "unlimited growth", "150 to 225 °C": "unlimited growth, with solid Ni3N (which is unstable to its elements at 300 °C, and so stands for an impure film) favoured", "250 to 525 °C": "unlimited growth", "550 to 650 °C": "unlimited growth, with solid C favoured"}}, "one_simulated_cycle": {"about": "Cycle 100 of rev-vdW-DF2's simulation at 75 °C, on each nm². Only the largest amounts are given.", "doses": [{"dose": "Ni(CO)4", "gases_given_off_less_taken_up": {"CO(g)": 1.5, "Ni(CO)4(g)": -0.38}, "left_after_its_purge": {"CO*": 9.5, "NH*": 0.2}}, {"dose": "NH3", "gases_given_off_less_taken_up": {}, "left_after_its_purge": {"CO*": 9.5, "NH*": 0.2}}]}, "simulated_window_up_to_400_°C": {"rev-vdW-DF2": "none", "r²SCAN+rVV10": "none", "optB88-vdW": "none", "RPBE": "none", "agreement": "No functional has one.", "rev-vdW-DF2, if every adsorbate crowds every other": "none"}}